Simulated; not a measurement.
{"formula": "Cs2CeF6", "space_group": "P-3m1", "property": "effective masses", "method": {"name": "r²SCAN without spin–orbit coupling or phonons, as the bare bands' conductivity masses, averaged over each edge's carriers at 300 K", "program": "The DFT code and BoltzTraP2 26.3.1"}, "notes": ["A carrier's mass is the harmonic mean over directions.", "The distance to the next band is the least at one k-point, among the states within 0.1 eV of the edge.", "A density-of-states mass gives the effective density of states at 300 K, and can lie under the conductivity mass where a band isn't parabolic.", "Values are capped at 50 mₑ. A heavier mass is only rough, and the interpolation's noise can make it far too light.", "The remaining notes are on the crystal's structure and ground state.", "The gap of a halide in r²SCAN is typically 25 to 35% too narrow, by our tests."], "caution": "Some of these results are doubtful; see the notes after them.", "structure": {"cell": {"a": 6.61, "c": 4.94}, "sites": [["Cs", "2d", "1/3", "2/3", 0.2959], ["Ce", "1a", 0, 0, 0], ["F", "6i", 0.1605, 0.8395, 0.7682]], "relaxed_in": "r²SCAN", "starting_structure": "a calculated one, made by putting other elements into a structure from the Materials Project or the Crystallography Open Database and relaxing it with the learned potential PET-OMat"}, "values": {"electron_mass_mₑ": "over 50", "electron_masses_by_direction_mₑ": {"in the ab plane": "over 50", "along c": "over 50"}, "electron_density_of_states_mass_mₑ": 45, "effective_density_of_conduction_states_at_300_K_per_cm3": 7.5e+21, "conduction_bottom_at": "A", "distance_to_the_next_conduction_band_eV": 0.25, "hole_mass_mₑ": 8.1, "hole_masses_by_direction_mₑ": {"in the ab plane": 8.8, "along c": 7.0}, "hole_density_of_states_mass_mₑ": 14, "effective_density_of_valence_states_at_300_K_per_cm3": 1.3e+21, "valence_top_at": "M", "distance_to_the_next_valence_band_eV": 0.0}, "ground_state": {"method": "r²SCAN", "program": "dft", "energy_above_hull_meV_per_atom": 0, "magnetic_order": "none"}, "notes_on_the_results": {"notes": ["Electrons, whose edge lies at A: 28000 mₑ in the ab plane and 230 along c, with a harmonic mean of 670. Their density-of-states mass, with all bands and valleys, is 44.7 mₑ. At the edge's own wavevector, the next band lies 0.27 eV higher. Among the states within 0.1 eV of the edge, that vertical distance falls to about 0.25 eV.", "With spin–orbit coupling the valence top is at A, so the holes' masses may differ from these.", "The conduction band may be cerium's 4f, which r²SCAN misplaces."], "on_the_method": {"known_error": "We have no test on bands as narrow as its electrons' and holes', whose masses depend strongly on the functional, and whose real carriers often hop as small polarons."}}, "run_times": {"this_property": ["r²SCAN single point with band energies, 2 runs (9 atoms, 60 k-points): 9 s (bands at 53 k-points) and 11 s (bands at 121 k-points) on 4 vCPUs.", "r²SCAN single point with band energies, 2 runs (9 atoms, 60 k-points, bands at 320 k-points): 7 to 10 s each on 16 vCPUs.", "BoltzTraP2, band interpolation and Boltzmann transport (9 atoms, 10 bands, 134 irreducible k-points): 7 s on 4 vCPUs (Intel Xeon).", "Together these used 6.3 vCPU-minutes."]}}